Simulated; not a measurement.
{"material": "amorphous Si₂N₂O", "defect": "P in place of O", "method": "These results are calculated by density functional theory, in the hybrid HSE06 unless a key names another functional. The film is modelled by 6 periodic cells, with no surface, which were chosen from 32 for a low energy, a wide gap and few dangling bonds. First the learned potential PET-MAD-S 1.6 quenched 1 from the melt at about 60 K/ps, with springs to keep hot anions from pairing; learned NEP potentials quenched 5 from the melt at about 4 K/ps and a chosen density, with springs against gas molecules, and the learned PET-MAD-S 1.6 annealed those. r²SCAN then aged each by keeping whichever of over 100 local disturbances lowered it, and r²SCAN+rVV10 relaxed it to zero stress. Plain r²SCAN then relaxed its atoms once more. Each site is a random O atom of a cell. The film only relaxes about the defect, and isn't melted or annealed with it, so an impurity that was there during growth may be bonded otherwise. Our plane-wave PAW DFT code relaxed each charge at fixed volume and spin, first in r²SCAN (500 eV) from distorted starts and from the neighbouring charges' structures, and then in HSE06 (450 eV) from the best of those, at the k-point (¼, ¼, ¼), with Γ too for the band edges. Spin–orbit coupling and zero-point motion are left out. Charged cells have Kumagai and Oba's correction, and vertical levels that of Gake et al., both in our own code, with the film's dielectric constants from perturbation theory in r²SCAN, at Γ in one to three of its cells.", "known_error": "In our tests, mostly on vacancies, H and main-group guests in oxides and nitrides, a site's thermodynamic level in HSE06 moved by 0.05 eV in VASP at the same structures (root mean square), by 0.2 in a cell four times as large, and by 0.2 with 60% more starts, which moved a mean of six sites by 0.1. Most hardly moved, and a few by 1 eV or more. Those starts moved HSE06's vertical levels by 0.4 eV, and formation energies in both HSE06 and r²SCAN by 0.2, apart from two sites in Si₃N₄. Where we compared them, HSE06's gaps of such cells lay from about 1.5 eV under measured ones (SiO₂ and AlN) to about 1 over (Nb₂O₅), so whether a level near an edge is in a real film's gap isn't settled.", "check_against_measurements": "We found no measured level of an identified defect in an amorphous nitride. In HSE06, eleven vertical levels in amorphous oxides were 0.9 eV from measured absorption, photoemission and detrapping energies (root mean square), which misses our bar of 0.6, though an absorption also has the attraction that these leave out. The error in a change was 1.2 eV, against 2.1 for predicting none. HSE06's thermodynamic levels in two silicate glasses failed against redox potentials in melts: under 80% of pairs were in order, and changes were worse than predicting none. A melt compensates each charge and these cells don't, and the errors follow the defect's charge, by about 1 eV for each unit.", "definitions": "A level is the Fermi level at which two relaxed charges are equal in energy, whatever barrier lies between them. A vertical level keeps the atoms of its first charge, and has no attraction between electron and hole. Each method's edges are its own highest filled and lowest empty levels of the same cell with nothing added. They can be tail states, and they and the film's own traps can lie on the miscoordinated atoms that a fast quench leaves. U is the level at which a charge gains an electron less that at which it loses one. It is given only at sites where every carrier is on or beside the defect, so its mean needn't be the difference of the mean levels. A carrier counts as spread if under about half of it lies in a sphere of 15 atoms' volume. So small a cell can't hold a shallow, hydrogen-like state. A state with no unpaired electron is spin-restricted. Each method has its own state of each charge, which is the lowest that it found, except that one with a spread carrier has to be 0.7 eV lower to count, and one with a carrier trapped elsewhere 0.5 eV. Charges that weren't tried can be lower, as the film itself can trap further carriers. A bond is any contact within 0.45 Å of the covalent radii's sum that no third atom bridges at over 80°. Formation energies have the Fermi level at the method's own valence edge, and exchange atoms with black P and O₂ molecules. They leave out what the glass itself gained, where undoing the defect shows a gain. An atom's spin or share is that in its Voronoi cell.", "charges_tried": ["+1", "0", "−1"], "site": "6 of 6", "place_angstrom": [10.0, 8.79, 0.72], "bonds_of_the_O_that_was_there_in_r2scan": "Si at 1.63, Si at 1.67 Å", "the_host_cells_atoms_by_number_of_bonds_in_r2scan": {"N": {"3": 44}, "O": {"2": 20, "3": 2}, "Si": {"4": 42, "5": 2}}, "structure_before_relaxing_made_from_the_r2scan_host": {"lattice_angstrom": [[10.602, 0.083, -0.054], [0.084, 11.062, -0.032], [-0.054, -0.032, 10.816]], "positions_angstrom": {"N1": [1.18, 4.73, 6.43], "N2": [1.58, 5.72, 3.87], "N3": [7.95, 3.45, 2.6], "N4": [6.39, 2.63, 0.89], "N5": [0.71, 10.54, 4.69], "N6": [7.68, 6.04, 6.36], "N7": [5.09, 1.87, 3.32], "N8": [0.5, 0.35, 10.41], "N9": [1.75, 10.67, 7.6], "N10": [3.73, 3.99, 5.15], "N11": [10.57, 3.55, 3.62], "N12": [10.17, 7.51, 6.52], "N13": [0.47, 1.92, 6.33], "N14": [1.13, 6.64, 10.46], "N15": [5.77, 1.3, 9.47], "N16": [9.42, 2.08, 1.14], "N17": [5.32, 9.5, 9.59], "N18": [10.58, 5.58, 1.64], "N19": [3.13, 9.51, 5.32], "N20": [6.38, 7.42, 2.72], "N21": [7.07, 0.59, 7.64], "N22": [2.62, 10.17, 10.61], "N23": [6.09, 7.38, 8.45], "N24": [8.04, 8.15, 4.47], "N25": [5.72, 9.97, 3.44], "N26": [0.22, 8.9, 9.09], "N27": [7.38, 8.5, 0.16], "N28": [8.34, 10.9, 10.56], "N29": [8.08, 9.09, 7.98], "N30": [3.73, 8.57, 7.42], "N31": [8.54, 4.3, 10.58], "N32": [3.04, 10.73, 2.77], "N33": [9.77, 10.49, 6.89], "N34": [2.86, 6.34, 1.61], "N35": [1.71, 4.02, 0.22], "N36": [4.87, 0.29, 1.04], "N37": [4.46, 8.61, 1.33], "N38": [9.27, 6.07, 4.09], "N39": [8.59, 10.11, 2.65], "N40": [3.58, 7.42, 9.87], "N41": [3.68, 2.65, 10.72], "N42": [8.71, 1.93, 9.42], "N43": [9.44, 1.37, 3.97], "N44": [8.12, 6.32, 1.61], "O45": [0.46, 10.69, 2.09], "O46": [4.87, 2.58, 7.28], "O47": [5.35, 7.4, 5.78], "O48": [2.03, 2.79, 8.4], "O49": [5.41, 4.29, 3.02], "O50": [7.57, 10.56, 5.29], "O51": [3.0, 5.02, 9.05], "O52": [4.33, 0.14, 7.2], "O53": [5.16, 5.25, 7.16], "O54": [7.67, 3.92, 7.96], "O55": [6.46, 3.69, 5.6], "O56": [5.51, 6.3, 0.45], "O57": [1.63, 7.01, 8.02], "O58": [2.65, 6.65, 5.86], "O59": [9.03, 3.58, 5.77], "O60": [1.61, 8.43, 3.27], "O61": [1.81, 1.58, 1.53], "O62": [2.93, 3.52, 2.62], "O63": [3.9, 7.56, 3.81], "O64": [10.26, 3.92, 8.35], "O65": [9.3, 6.73, 10.06], "Si66": [0.99, 6.46, 6.71], "Si67": [0.83, 3.27, 7.41], "Si68": [1.46, 5.56, 0.87], "Si69": [4.6, 0.22, 2.77], "Si70": [0.49, 0.11, 6.39], "Si71": [4.19, 3.35, 3.59], "Si72": [10.58, 5.25, 3.33], "Si73": [7.97, 6.9, 3.22], "Si74": [5.02, 3.87, 6.34], "Si75": [5.09, 8.48, 2.91], "Si76": [1.33, 10.3, 9.33], "Si77": [4.08, 7.1, 0.64], "Si78": [2.56, 2.9, 1.18], "Si79": [10.09, 2.6, 5.0], "Si80": [8.82, 3.58, 9.04], "Si81": [7.42, 0.81, 9.34], "Si82": [8.55, 9.61, 0.88], "Si83": [2.66, 3.58, 9.68], "Si84": [7.76, 4.31, 6.38], "Si85": [2.15, 9.88, 3.95], "Si86": [10.47, 7.86, 10.28], "Si87": [4.6, 8.18, 8.77], "Si88": [8.03, 3.11, 0.84], "Si89": [3.24, 10.12, 6.94], "Si90": [9.8, 8.94, 7.67], "Si91": [5.43, 1.14, 7.81], "Si92": [4.38, 9.95, 0.17], "Si93": [2.38, 5.04, 5.22], "Si94": [8.05, 10.49, 6.83], "Si95": [1.72, 11.09, 1.07], "Si96": [9.41, 2.57, 2.75], "Si97": [3.81, 7.97, 5.78], "Si98": [6.9, 8.67, 9.28], "Si99": [6.31, 2.99, 2.57], "Si100": [2.34, 6.48, 9.31], "Si101": [8.84, 7.02, 5.48], "Si102": [10.1, 10.91, 3.35], "Si103": [6.14, 6.57, 6.96], "Si104": [2.43, 7.05, 3.11], "Si105": [5.16, 1.74, 0.12], "Si106": [7.42, 9.69, 3.92], "Si107": [9.22, 5.72, 0.52], "Si108": [6.75, 7.16, 1.07], "Si109": [9.57, 1.02, 10.62], "P110": [10.0, 8.79, 0.72]}}, "gap_in_hse06_ev": 4.62, "gap_in_r2scan_ev": 3.67, "levels": [{"charges": "+1/0", "above_valence_edge_in_hse06_ev": 2.16, "below_conduction_edge_in_hse06_ev": 2.46, "above_valence_edge_in_r2scan_ev": 1.41}, {"charges": "0/−1", "above_valence_edge_in_hse06_ev": 2.55, "below_conduction_edge_in_hse06_ev": 2.07, "above_valence_edge_in_r2scan_ev": 1.97}], "vertical_levels": [{"from_charge": "+1", "to_charge": "0", "above_valence_edge_in_hse06_ev": 4.23, "below_conduction_edge_in_hse06_ev": 0.39}, {"from_charge": "0", "to_charge": "+1", "above_valence_edge_in_hse06_ev": 0.49, "below_conduction_edge_in_hse06_ev": 4.13}, {"from_charge": "0", "to_charge": "−1", "above_valence_edge_in_hse06_ev": 3.75, "below_conduction_edge_in_hse06_ev": 0.87}, {"from_charge": "−1", "to_charge": "0", "above_valence_edge_in_hse06_ev": 1.44, "below_conduction_edge_in_hse06_ev": 3.18}], "u_by_charge_in_hse06_ev": {"0": 0.39}, "states_in_hse06": [{"charge": "+1", "unpaired_electrons": 0, "carriers": "on or beside the defect", "lowest_of_the_charges_tried_at_fermi_levels": "below 2.16 eV", "formation_energy_in_r2scan_ev": 5.02, "correction_included_in_hse06_ev": 0.37, "bonds_of_the_added_P": "O at 1.81, Si at 2.22, Si at 2.25 Å", "new_bonds_between_anions": ["O45–P110 at 1.81 Å"], "unpaired_electrons_tried_in_either_method": [0, 2], "starts": {"HSE06": 1, "r²SCAN": 11}, "largest_force_ev_per_angstrom": 0.008, "relaxed_positions_of_atoms_that_moved_over_0.15_angstrom": {"N14": [1.18, 6.42, 10.35], "N39": [8.4, 10.31, 2.73], "N41": [3.58, 2.47, 10.8], "O45": [0.36, 10.29, 2.02], "O51": [3.14, 4.87, 9.13], "O61": [1.59, 1.49, 1.62], "O62": [2.85, 3.38, 2.68], "O65": [9.36, 6.92, 10.24], "Si78": [2.45, 2.77, 1.24], "Si82": [8.33, 9.76, 0.93], "Si86": [10.73, 7.83, 10.28], "Si100": [2.45, 6.33, 9.28], "Si102": [9.97, 10.91, 3.43], "P110": [10.25, 8.79, 1.45]}}, {"charge": "0", "unpaired_electrons": 1, "carriers": "on or beside the defect", "lowest_of_the_charges_tried_at_fermi_levels": "above 2.16 eV and below 2.55 eV", "formation_energy_in_r2scan_ev": 6.43, "bonds_of_the_added_P": "Si at 2.17, Si at 2.20 Å", "atoms_with_most_spin": [{"atom": "P110", "spin": 0.66}, {"atom": "O45", "spin": 0.1, "from_the_added_atom_angstrom": 2.5, "bonds": "Si at 1.65, Si at 1.71 Å"}], "unpaired_electrons_tried_in_either_method": [1], "starts": {"HSE06": 1, "r²SCAN": 12}, "largest_force_ev_per_angstrom": 0.016, "relaxed_positions_of_atoms_that_moved_over_0.15_angstrom": {"N14": [1.14, 6.4, 10.29], "N39": [8.46, 10.31, 2.72], "O51": [3.14, 4.94, 9.02], "Si82": [8.41, 9.71, 0.94], "Si86": [10.58, 7.72, 10.22], "Si100": [2.42, 6.37, 9.24], "P110": [10.21, 8.51, 1.39]}}, {"charge": "−1", "unpaired_electrons": 0, "lowest_of_the_charges_tried_at_fermi_levels": "above 2.55 eV", "formation_energy_in_r2scan_ev": 8.4, "correction_included_in_hse06_ev": 0.16, "bonds_of_the_added_P": "Si at 2.16, Si at 2.20, Si at 2.54 Å", "unpaired_electrons_tried_in_either_method": [0], "starts": {"HSE06": 1, "r²SCAN": 8}, "largest_force_ev_per_angstrom": 0.036, "relaxed_positions_of_atoms_that_moved_over_0.15_angstrom": {"N14": [1.11, 6.46, 10.32], "N20": [6.61, 7.65, 2.63], "N24": [8.18, 8.28, 4.42], "N38": [9.39, 6.19, 4.0], "N39": [8.44, 10.38, 2.73], "N44": [8.02, 6.1, 1.55], "O45": [0.45, 10.86, 2.2], "O60": [1.7, 8.41, 3.41], "O65": [9.25, 6.6, 9.96], "Si73": [8.35, 7.21, 2.93], "Si82": [8.38, 9.67, 0.97], "Si86": [10.45, 7.69, 10.32], "P110": [10.07, 8.45, 1.53]}}]}